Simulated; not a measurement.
{"formula": "Zr3Co8In", "space_group": "P3m1", "property": "magnetic ground state among collinear orders", "method": {"name": "r²SCAN", "program": "dft", "known_error": "On metals of V to Ni other than oxides and halides in our tests, it told rightly whether a magnet has a net moment or is an antiferromagnet in 82 of 96, made strong magnets' net moments 14% too large on average, and gave moments to 13 of 22 that have no magnetic order. Its competing phases and elements may have used any of our builds. Put on one zero, their energies agreed within 0.13 meV per atom in nine of ten, but about one magnetic run in fifty ended in another state."}, "notes": ["The moments are spins alone, and a site's is that within a sphere whose radius is about 0.4 of its atom's shortest bond.", "A label such as Zr1 counts that element's sites, in the structure's order.", "Moments that are too large can reverse the polarisation's sign, as they do in iron.", "r²SCAN puts the magnetic metals Cr, Fe and Co too low in energy beside many of their compounds, so one that has been made can seem unstable, most of all where that element is among its competing phases.", "In our tests r²SCAN made most magnetic metals' net moments too large, a few by over half. A weak moment can be several times too large, and even a large one may not be real."], "caution": "Some of these results are doubtful; see the notes after them.", "structure": {"cell": {"a": 4.888, "c": 8.079}, "sites": [["Zr", "1a", 0, 0, 0], ["Zr", "1a", 0, 0, 0.3762], ["Zr", "1b", "1/3", "2/3", 0.5169], ["Co", "1c", "2/3", "1/3", 0.4351], ["Co", "1c", "2/3", "1/3", 0.9426], ["Co", "3d", 0.4986, 0.5014, 0.1945], ["Co", "3d", 0.8344, 0.1656, 0.689], ["In", "1b", "1/3", "2/3", 0.8864]], "relaxed_in": "r²SCAN", "starting_structure": "a calculated one from the Alexandria database"}, "values": {"magnetic_order": "ferromagnetic", "kind_of_order_is_decided_in_this_method": false, "net_moment_μB_per_formula_unit": 10.46, "magnetisation_T": 0.73, "site_moments_μB": {"Zr1": -0.32, "Zr2": -0.35, "Zr3": -0.41, "Co1": 1.56, "Co2": 1.71, "Co3": 1.54, "Co4": 1.74}, "spin_polarisation_at_fermi_level_percent": -47, "list_of_orders": [{"order": "parallel spins", "energy_meV_per_magnetic_atom": 0}, {"order": "spins opposed in all of the Co1–Co3 pairs at 2.41 Å, none of the Co2–Co3 pairs at 2.48 Å, none of the Co2–Co4 pairs at 2.49 Å and none of the Co1–Co4 pairs at 2.50 Å", "energy_meV_per_magnetic_atom": 5.8}, {"order": "spins opposed in none of the Co1–Co3 pairs at 2.41 Å, all of the Co2–Co3 pairs at 2.48 Å, none of the Co2–Co4 pairs at 2.49 Å and none of the Co1–Co4 pairs at 2.50 Å", "energy_meV_per_magnetic_atom": 22}]}, "ground_state": {"method": "r²SCAN", "program": "dft", "energy_above_hull_meV_per_atom": 53}, "notes_on_the_results": {"notes": ["By their coarse meshes of k-points, the list's energies can be several meV off.", "The polarisation is averaged over about 0.1 eV, and is negative since it favours the minority spin.", "The magnetic order is undecided, since the lowest states are too close to rank with confidence. One of them has opposed spins and no net moment, and the values are for another. The opposed moments on Zr are too small to count in the order's name, and over 0.5 μB they would make it ferrimagnetic.", "This is the lowest state found from 20 collinear starts. The list's distances and energies, per Co, are from rougher runs with fewer k-points, on the structure relaxed from parallel spins. With the two compared states relaxed and with the full k-points, the best other state lies 0.6 meV per Co higher. The list leaves out further states, from +26 up."]}}